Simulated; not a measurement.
{"film": "amorphous SiOₓ with x = 1.75", "guest": "In", "charge": "+1", "method": "Plane-wave PAW DFT in our DFT code, at Γ, in fixed periodic cells with one added atom of the guest. Many starts were proposed by a learned potential, and r²SCAN found every structure here, with a cutoff of 330 eV, coarse grids and a held total spin. Energies are single points at those structures, with a free spin and the program's search for lower electronic states, in r²SCAN, r²SCAN+rVV10 and PBEsol at 570 eV, and in HSE06 and DD-PBE0 at 510 eV. (The cutoffs are smooth, and the program's warnings quote their upper ends, 10% higher.) Another method may prefer another site, spin or path than r²SCAN's. DD-PBE0 is PBE0 with 1/ε∞ of exact exchange, here 0.43. A full shell with a wide gap was tested for a magnetic state only in r²SCAN. There is no spin–orbit coupling, and no thermal or zero-point term. A cell's highest filled and lowest empty Kohn–Sham levels are given where they lie at the guest, shifted for its images, which can put them outside the gap.", "cells": "The film is modelled by 5 periodic cells, with no surface, which were chosen from 12 for a low energy and a wide gap. Each was built from chosen groups, with no dangling bond, by Wooten, Winer and Weaire's bond switching on our own rough springs, at a chosen 2.2 g/cm³, so its chemistry is assumed, and a deposited film has more defects. The learned potential PET-MAD-S 1.6 then relaxed each, with or without a brief anneal, and kept whichever of 30 or more local disturbances lowered it, and r²SCAN+rVV10 relaxed it to zero stress. This record uses 2 of them.", "check_against_measurements": "This film and charge haven't been checked. In the method's main check, which it missed, singly charged ions' barriers in SiO₂ and As₂Se₃ were about a quarter too low. Six looser comparisons were from 56% too low to 31% too high, and four disputed or doubtful measurements were missed by factors of 2 to 9.", "known_errors": "Cells' barriers scatter by a median 21% of their mean. A missed chain leaves a barrier too high, and a missed site too low. Searched twice as hard from another seed, 11 barriers under 2.8 eV moved by a mean of 7% (37% at worst). Higher ones are usually too high: 11 moved by a mean of 12% (39% at worst), mostly downwards. The RPA, at r²SCAN's structures, differed from 113 full shells' barriers by a mean of 4%, and VASP's r²SCAN from 14 barriers by 1%. In cells four times as large, 9 barriers at charge +1 moved by a mean of 1.4%, and 3 other saddles weren't found again. Real films have rarer and deeper traps, and other defects, than a few small cells do.", "film_alone": {"atoms_in_a_cell": {"Si": 40, "O": 70}, "density_g_per_cm3": 2.28, "r²SCAN_permittivity_at_Γ_as_a_median_of_three_cells": {"static": 4.16, "optical": 2.35}, "gap_at_Γ_eV": {"r²SCAN": 4.88, "r²SCAN+rVV10": 4.83, "PBEsol": 4.38, "HSE06": 5.78, "DD-PBE0": 8.06}}, "definitions": "A cell's barrier is the highest top on the lowest chain of hops found that takes the guest from its lowest site to a site at least 10 Å away, and counts from the lowest site. The search, in r²SCAN, pulled the guest from the low sites in many directions, ran elastic bands between some of them, converged the saddles that mattered, and relaxed to both sides of each. The other methods were run only at the first site and r²SCAN's one or two highest tops, so they can miss their own highest. It's that atom's own barrier, with no field and no other defect. The charge is the whole cell's, and the barrier has no correction for its images. The film's strain energy is that of its atoms as they stand, with the guest taken away, over the untouched film. Its lasting change compares the last site with the first, each emptied and relaxed. Two of the film's atoms count as bonded up to 0.33 Å over their covalent radii's sum, unless both are Si, Ge, B or P and they share two or more N, O or C neighbours. A bond is listed as broken or made only if their distance also changes by over 0.5 Å, and a metal's contacts with metals, Si or Ge aren't listed.", "this_charge's_mean_energy_over_the_stablest_at_mid-gap_eV": {"r²SCAN": 0.0, "HSE06": 0.0}, "mean_barrier_eV": {"r²SCAN": 1.11, "r²SCAN+rVV10": 1.1, "PBEsol": 0.95, "HSE06": 1.15, "DD-PBE0": 1.07}, "methods_spread_percent_of_r²SCAN's": 18, "methods_agree_on_the_cells'_order": true, "rates": {"about": "log₁₀ of the rate a second of such a move, from each method's mean barrier, with an assumed prefactor of 10¹³ a second, no field, and the film and the charge unchanged. An error of 0.2 eV is 1.5 powers of ten at 400 °C.", "100 °C": {"r²SCAN": -2.0, "r²SCAN+rVV10": -1.9, "PBEsol": 0.2, "HSE06": -2.5, "DD-PBE0": -1.5, "r²SCAN's_slowest_and_fastest_cells": [-8.2, 4.4]}, "400 °C": {"r²SCAN": 4.7, "r²SCAN+rVV10": 4.8, "PBEsol": 5.9, "HSE06": 4.4, "DD-PBE0": 5.0, "r²SCAN's_slowest_and_fastest_cells": [1.2, 8.2]}}, "by_cell": {"cell 1": {"search": "149 pulls and 2 bands met 13 sites and 7 converged saddles, in 4,342 force calls, of which the last 3,775 gained little or nothing.", "barrier_eV": {"r²SCAN": 1.57, "r²SCAN+rVV10": 1.57, "PBEsol": 1.34, "HSE06": 1.6, "DD-PBE0": 1.51}, "r²SCAN": {"lowest_site": {"film's_bonds_changed": "none", "neighbours_Å": "none (the nearest is O at 2.87)", "cell's_moment_μB": 0, "lowest_empty_level": {"over_the_film's_valence_edge_eV": 3.17, "share_on_the_guest": 0.6}, "film's_strain_energy_eV": 0.24, "atoms_within_3.6_Å_of_the_guest_xyz": "O 2.07 0.24 -1.98; O 1.27 -2.20 1.44; O 0.80 -1.89 -2.16; O -1.28 -2.37 1.47; O 3.00 0.69 0.45; O 0.14 3.18 -0.56; O -3.21 0.33 0.50; Si 0.06 -3.27 1.20; O -2.35 2.57 -0.60"}, "highest_top": {"distance_from_the_lowest_site_Å": 11.2, "film's_bonds_changed_since_then": "none", "neighbours_Å": "O 2.45, O 2.45, O 2.62", "cell's_moment_μB": 0, "highest_filled_level": {"over_the_film's_valence_edge_eV": -0.56, "share_on_the_guest": 0.45}, "lowest_empty_level": {"over_the_film's_valence_edge_eV": 3.24, "share_on_the_guest": 0.56}, "film's_strain_energy_eV": 0.75, "atoms_within_3.6_Å_of_the_guest_xyz": "O 0.76 -0.06 -2.32; O 1.61 -1.75 -0.61; O -0.69 -1.22 2.21; O -1.97 1.98 -0.22; Si -0.88 0.31 2.74; Si 2.02 -1.07 -2.03; O 0.60 1.00 2.86; O 0.45 3.05 -0.12; Si -2.27 1.70 1.38; Si -0.92 2.97 -1.00; O -0.49 2.27 -2.40; Si 0.10 1.09 -3.32; O 0.60 -3.25 1.38"}, "hops": [{"top_eV": 1.34, "neighbours_at_the_top_Å": "O 2.41, O 2.52", "next_site_eV": 0.05, "neighbours_there_Å": "none (the nearest is O at 2.82)", "guest_moves_Å": 8.4, "film's_largest_move_Å": 0.1, "lesser_sites_passed": 2}, {"top_eV": 1.57, "neighbours_at_the_top_Å": "O 2.45, O 2.45, O 2.62", "next_site_eV": 0.18, "neighbours_there_Å": "none (the nearest is O at 2.75)", "guest_moves_Å": 5.9, "film's_largest_move_Å": 0.1, "lesser_sites_passed": 1}], "film's_bonds_changed_at_the_end": "none", "lasting_change_in_the_film_eV": 0.0}}, "cell 2": {"search": "194 pulls and 1 bands met 17 sites and 5 converged saddles, in 3,962 force calls, until nothing was left to try.", "barrier_eV": {"r²SCAN": 0.64, "r²SCAN+rVV10": 0.63, "PBEsol": 0.56, "HSE06": 0.69, "DD-PBE0": 0.63}, "r²SCAN": {"lowest_site": {"film's_bonds_changed": "none", "neighbours_Å": "none (the nearest is O at 2.76)", "cell's_moment_μB": 0, "lowest_empty_level": {"over_the_film's_valence_edge_eV": 3.32, "share_on_the_guest": 0.54}, "film's_strain_energy_eV": 0.23, "atoms_within_3.6_Å_of_the_guest_xyz": "O 2.25 -1.27 -0.97; O 0.76 -2.62 0.54; O 1.69 2.15 1.33; O -0.67 2.95 1.07; O -2.59 0.30 -2.04; O -3.19 0.72 0.55; O 1.16 0.22 3.17; Si 2.01 -2.80 -0.47; O 2.51 0.73 -2.47"}, "highest_top": {"distance_from_the_lowest_site_Å": 2.7, "film's_bonds_changed_since_then": "none", "neighbours_Å": "O 2.58, O 2.62", "cell's_moment_μB": 0, "lowest_empty_level": {"over_the_film's_valence_edge_eV": 3.07, "share_on_the_guest": 0.62}, "film's_strain_energy_eV": 0.38, "atoms_within_3.6_Å_of_the_guest_xyz": "O -2.51 0.62 0.07; O 2.09 -0.45 1.52; O -0.10 0.64 -2.61; O 0.00 -1.56 2.51; O -1.47 2.51 -1.25; O 2.72 -1.53 -0.72; Si 3.28 -0.57 0.43; O -2.46 -0.87 2.17; Si 1.60 -1.64 2.51; Si -2.57 2.27 -0.05; O 1.16 -1.69 -2.78; Si -0.06 -0.83 -3.36; Si -3.34 -0.53 0.88; Si -0.70 2.18 -2.66"}, "hops": [{"top_eV": 0.64, "neighbours_at_the_top_Å": "O 2.58, O 2.62", "next_site_eV": 0.2, "neighbours_there_Å": "none (the nearest is O at 2.69)", "guest_moves_Å": 7.6, "film's_largest_move_Å": 0.1, "lesser_sites_passed": 1}, {"top_eV": 0.27, "neighbours_at_the_top_Å": "none (the nearest is O at 2.78)", "next_site_eV": 0.16, "neighbours_there_Å": "none (the nearest is O at 2.78)", "guest_moves_Å": 2.8, "film's_largest_move_Å": 0.1}, {"top_eV": 0.26, "neighbours_at_the_top_Å": "none (the nearest is O at 2.79)", "next_site_eV": 0.22, "neighbours_there_Å": "none (the nearest is O at 2.71)", "guest_moves_Å": 2.4, "film's_largest_move_Å": 0.1}], "film's_bonds_changed_at_the_end": "none", "lasting_change_in_the_film_eV": 0.0}}}, "run_times": ["further relaxations at one charge, in r²SCAN at the searches' cutoff, in our DFT code, 2 runs (111 atoms): 1,300 to 1,853 s each on 8 vCPUs (Intel Xeon).", "a stretch of the search for hops, in r²SCAN at the searches' cutoff, in our DFT code, 4 runs (111 atoms): 3 to 7,548 s each on 16 vCPUs (AMD EPYC, Intel Xeon).", "single points in r²SCAN, with the search for lower states, in our DFT code, 4 runs (110 to 111 atoms): 127 to 595 s each on 8 vCPUs (AMD EPYC 9755, Intel Xeon).", "single points in r²SCAN, then r²SCAN+rVV10, then PBEsol, with the search for lower states, in our DFT code, 4 runs (111 atoms): 87 to 221 s each on 8 vCPUs (AMD EPYC, AMD EPYC 9755, Intel Xeon).", "single points in HSE06, then DD-PBE0, with the search for lower states, in our DFT code, 4 runs (111 atoms): 14 to 23 s each on one H100.", "relaxations of the film with the guest taken out, in r²SCAN at the searches' cutoff, in our DFT code, 2 runs (110 atoms): 106 to 249 s each on 4 vCPUs (AMD EPYC 9755, Intel Xeon)."]}